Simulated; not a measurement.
{"formula": "TaIr2", "space_group": "Cmmm", "property": "Bader charges", "method": {"name": "r²SCAN, with Bader's analysis of the density", "program": "our DFT code", "known_error": "In our tests on over 100 crystals, our DFT code's and VASP's mean charges of an element differed by 0.01 e in the median, and by about 0.3 e at most, in perchlorates, where our DFT code's match a calculation with all the electrons."}, "notes": ["Sites are numbered by element in the order of the structure's list, and are given only where an element's atoms differ by 0.05 e or more.", "A Bader charge is not an oxidation state: in a salt it's usually smaller, and in an alloy it also counts how the atoms share the space.", "Our own script averages the atoms' charges, and gives any maximum of the density on a bond between two like atoms of a non-metal or metalloid to those atoms.", "Electrons between the atoms, as in an electride, count as an atom's unless the density has a maximum there.", "The values leave out spin–orbit coupling."], "structure": {"cell": {"a": 3.924, "b": 12.035, "c": 3.866}, "sites": [["Ta", "4i", 0, 0.3434, 0], ["Ir", "2a", 0, 0, 0], ["Ir", "2c", 0.5, 0, 0.5], ["Ir", "4j", 0, 0.1657, 0.5]], "relaxed_in": "r²SCAN", "starting_structure": "a calculated one from the Open Quantum Materials Database"}, "values": {"mean_charges_e": {"Ta": 1.63, "Ir": -0.82}, "charges_of_unlike_sites_e": {"Ir1": -0.63, "Ir2": -0.67, "Ir3": -0.98}, "mean_basin_volumes_Å3": {"Ta": 11.8, "Ir": 16.9}}, "ground_state": {"method": "r²SCAN", "program": "our DFT code", "energy_above_hull_meV_per_atom": 0, "magnetic_order": "none"}, "run_times": {"this_property": ["Our DFT code, r²SCAN single point with Bader charges (6 atoms, 972 k-points): 17 s on 4 vCPUs (AMD EPYC)."]}}